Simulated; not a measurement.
{"film": "amorphous In–Zn oxide (In:Zn = 1:2)", "defect": "two H in an oxygen vacancy", "series": "Pairs of H in oxygen vacancies in amorphous In–Zn oxide (In:Zn = 1:2), from site to site", "method": "Plane-wave PAW DFT in our DFT code, at the one k-point (¼, ¼, ¼) and at the film's own fixed lattice. r²SCAN found the structures, with the middle of a smooth cutoff at 330 eV in the searches and then at 540 eV. HSE06, DD-PBE0 and HISS are single points at those structures, at 510 eV. DD-PBE0 has 1/ε∞ = 0.249 of exact exchange, by the film's calculated ε∞, and HISS is a double range-separated hybrid. An even number of electrons was relaxed without spin, and then tested for a lower magnetic state in r²SCAN, but in the hybrids only at saddles with a narrow gap. \"HSE06, relaxed\" is no single point, but has each structure converged again in HSE06. At each charge DFT relaxed starting structures about the site, and for a full shell that stayed there a learned potential proposed more. The lowest form at the site was taken, which needn't be the lowest in the cell. Where hops were searched, it then settled, step by step, into any lower minimum that it reaches with its electrons kept, either over less than 0.2 eV or, if that minimum is no hop away, by a way no higher than its lowest hop. Values are for the settled form unless they say otherwise. At charge 0 only forms with both H on metals were searched, and others may lie lower. At +2, which was searched less widely, the pair is H₂, or one H on metal with a hydroxyl near it. A formation energy has the Fermi level at the conduction edge, counts O from ½O₂ and H from ½H₂ at rest, and has Kumagai and Oba's correction for a charge's images. A level (q/q′) is the Fermi level at which those charges tie. Levels are counted from the same method's conduction edge in the perfect cell, with its atoms at rest, so a negative one is in the gap and a positive one in the band. That edge is at Γ, from a 2×2×2 mesh. Electrons that spread over more than a quarter of the atoms are the band's, and give no value. Atoms' shares and charges, lengths and harmonic wavenumbers are r²SCAN's. A free energy adds the ideal gas and three modes for each atom that comes or goes, and no other change in the film's vibrations or edges. To see whether the glass itself had relaxed, each full shell's form was undone, with any missing O put back in the best of up to 25 holes. A form one hop away wasn't, and may include such a gain. It's the end of one of the lowest few hops, and others may end lower. In, Ga and Zn count as bonded to O within 2.65, 2.35 and 2.5 Å, and to H within 2.45, 2.2 and 2.25. A bond to O is broken or made if it passes that by 0.15 Å on both sides. Coordinates are in Å from the O, the vacant site, the H or the middle of two H.", "film's_making": "The film is modelled by 7 cubic, periodic and stoichiometric cells of 156 atoms, with no surface and no hydrogen of their own. A learned potential cooled each from a melt, at 10 K/ps from 1,900 to 700 K, at no pressure. 1 more of this film's cells was dropped for beginning to crystallise. r²SCAN relaxed the cells to zero pressure, though a cube keeps a shear stress of about 1 GPa, and aged them: it put a vacancy (neutral, and +2) or a proton at each O, or a hydride beside each metal atom, relaxed, undid that and relaxed again, and kept any form that was over 0.04 eV lower with no O–O or metal–metal bond. A wider search can still find lower ones. A sputtered or ALD film isn't made so, and its structure may differ.", "known_errors": "At 34 sites r²SCAN's search was repeated with twice the effort and another seed. Of their 60 forms, 49 kept their energy within 0.05 eV. Seven came out lower, by up to 0.4 eV (about 30% of r²SCAN's gap), and four higher, by up to 0.75. Forms in five compositions were relaxed again in cells eight times as large, in r²SCAN at the lower cutoff and with no new search. Some bare vacancies then gave their electrons to the band, and fell by 0.4 to 1.5 eV (30% of r²SCAN's gap or more), so the small cell can hold forms that a film wouldn't. They were all three neutral ones whose filled level lay within 0.3 eV of the conduction edge, three of 13 from there to 0.7, and seven of nine at +1 within 0.6, but none of 13 deeper forms. With electrons kept at the defect, 39 levels moved by 0.05 eV (root mean square; 4% of that gap), and 81 formation energies by 0.06, but 20 others, in which more than five atoms move over 0.5 Å, by 0.18 (15%). At the same structures, 16 r²SCAN levels differed in VASP by 0.04 eV, and 40 formation energies by 0.07 (root mean squares; 3 and 5% of the gap). From each method's conduction edge, 29 levels lay on average 0.57 eV higher in r²SCAN than in the RPA with G₀W₀'s edge, and 0.40 higher in HSE06 (19 and 14% of G₀W₀'s gap). DD-PBE0's and HISS's differed from the RPA's by 2 and 5% of it (root mean squares), though their gaps are 17% wider.", "lab_check": "We found no measured thermodynamic level or formation energy of this defect in an amorphous film, so those and their trends with composition are unchecked. HSE06's gap of amorphous InGaZnO₄ is 21% under measured ones, and DD-PBE0's and HISS's are 8 to 9% over.", "cell": {"atoms": "In24 Zn48 O84", "side_Å": 12.61, "film's_density_g/cm³": 6.17}, "site": "cell 6, site 146 (In2Zn2), an O that was chosen at random, apart from its cell's others", "that_O_in_the_perfect_film": {"its_metals_(and_how_many_O_each_has)": "Zn at 1.95 Å (4 O), Zn at 2.03 Å (4 O), In at 2.12 Å (5 O), In at 2.51 Å (5 O)", "Bader_charge_e": -1.3, "electron's_potential_energy_over_the_mean_at_O_eV": 0.2, "atoms_within_3.5_Å_xyz": "O 0.00 0.00 0.00; Zn -1.29 0.30 -1.43; Zn 0.58 -1.70 0.95; In 1.23 1.64 -0.55; In -1.96 -0.08 1.57; O -2.64 0.96 -0.13; O -1.29 -2.03 1.78; O 1.76 -0.86 2.30; Zn 0.20 -2.24 -2.13; O -0.40 3.05 -0.64; O -1.59 -1.53 -2.24; O 0.33 -3.11 -0.39; O 1.56 2.53 1.33; O -0.87 0.87 3.10; O 3.25 0.86 0.09; O 1.80 1.37 -2.55; In 1.28 1.02 3.00"}, "cell's_gap_eV": {"r²SCAN": 1.11, "HSE06": 2.24, "DD-PBE0": 2.92, "HISS": 3.13, "HSE06, relaxed": 2.27}, "calculated_static_permittivity_in_the_correction": 14.1, "charges": [{"charge": "+2", "starting_structures": "31", "hydrogen_is": "one H on metal and a hydroxyl", "hydrogen": [{"nearest_O_Å": 2.851, "its_metals": "Zn at 1.68 Å (3 O), In at 1.95 Å (4 O)", "other_H_Å": 4.814, "Bader_charge_e": -0.45}, {"nearest_O_Å": 0.967, "next_O_Å": 2.26, "between_those_O_Å": 3.17, "nearest_O's_metals": "In at 2.18 Å (6 O), In at 2.19 Å (6 O)", "other_H_Å": 4.814, "Bader_charge_e": 0.55}], "from_the_chosen_site_Å": 2.08, "film's_change": {"furthest_move": "Zn by 0.65 Å", "move_over_0.5_Å": "2 Zn", "bonds_broken": "2 Zn–O", "bonds_made": "1 Zn–O"}, "atoms_within_3.5_Å_xyz": "O -0.71 -0.06 -0.64; In -0.40 -1.29 1.05; Zn 0.63 -0.60 -2.00; In -0.47 2.21 -0.40; H 2.01 -0.80 -1.06; H -2.01 0.80 1.06; O 0.80 -0.13 2.36; O 1.45 2.12 -1.30; O -2.13 1.75 0.95; Zn -2.53 -0.67 -1.30; O 0.41 2.89 1.51; O -2.27 -1.21 2.06; O 0.55 -3.11 1.20; O -2.29 -2.52 -0.35; In 3.11 0.80 -1.23", "H's_wavenumbers_cm⁻¹": [3709, 1364, 1056, 926, 598, 582], "formation_energy_eV": {"r²SCAN": 1.8, "HSE06": 1.97, "DD-PBE0": 2.57, "HISS": 2.74, "HSE06, relaxed": 1.98}, "of_which_the_images'_correction_in_r²SCAN_eV": 0.39, "to_add_for_a_free_energy_eV": {"for its O, against 0.2 bar of O₂": {"100 °C": -0.37}, "for its H, against 0.05 bar of H₂": {"100 °C": 0.74}, "note": "Those two gases can't be in equilibrium together. In H₂, water sets a far lower potential for O, which wasn't calculated."}}, {"charge": "+1", "starting_structures": "2, of which 2 gave electrons to the conduction band", "no_form": "r²SCAN found none here, and the hybrids weren't tried."}, {"charge": "0", "starting_structures": "39", "hydrogen_is": "two H on metals", "hydrogen": [{"nearest_O_Å": 2.65, "its_metals": "In at 1.84 Å (5 O), In at 2.00 Å (4 O)", "other_H_Å": 2.411, "Bader_charge_e": -0.47}, {"nearest_O_Å": 2.732, "its_metals": "Zn at 1.62 Å (3 O), In at 2.12 Å (4 O)", "other_H_Å": 2.411, "Bader_charge_e": -0.45}], "from_the_chosen_site_Å": 0.85, "film's_change": {"furthest_move": "O by 1.25 Å", "move_over_0.5_Å": "1 O and 1 Zn", "bonds_broken": "1 In–O"}, "atoms_within_3.5_Å_xyz": "H 0.20 0.59 1.03; H -0.20 -0.59 -1.03; In 0.83 1.24 -0.75; Zn -1.66 -0.25 -1.65; O -0.98 2.36 -0.88; O 2.72 0.23 -0.04; In 0.63 0.23 2.78; Zn 0.23 -2.83 1.04; O -3.03 0.23 -0.28; O 1.27 -1.66 2.26; O 1.36 0.83 -2.76; In -2.70 -0.81 1.51; O 1.53 2.82 0.50; Zn 2.79 -1.36 1.00; O -1.57 0.12 3.03", "H's_wavenumbers_cm⁻¹": [1610, 1484, 808, 775, 659, 524], "formation_energy_eV": {"r²SCAN": 3.94, "HSE06": 3.79, "DD-PBE0": 3.79, "HISS": 4.0, "HSE06, relaxed": 3.79}, "to_add_for_a_free_energy_eV": {"for its O, against 0.2 bar of O₂": {"100 °C": -0.37}, "for its H, against 0.05 bar of H₂": {"100 °C": 0.59}, "note": "Those two gases can't be in equilibrium together. In H₂, water sets a far lower potential for O, which wasn't calculated."}}], "level_(+2/0)_from_the_conduction_edge_eV": {"r²SCAN": 1.07, "HSE06": 0.91, "DD-PBE0": 0.61, "HISS": 0.63, "HSE06, relaxed": 0.9}, "stable_charge_at_the_conduction_edge,_before_any_hop": {"r²SCAN": "+2", "HSE06": "+2", "DD-PBE0": "+2", "HISS": "+2", "HSE06, relaxed": "+2"}, "those_methods_agree_on_it": true, "formation_energy_of_this_site's_vacancy_with_no_H,_before_any_settling_elsewhere,_by_charge_eV": {"+2": {"r²SCAN": 2.24, "HSE06": 2.53, "DD-PBE0": 3.15, "HISS": 3.66, "HSE06, relaxed": 2.57}, "0": {"r²SCAN": 3.26, "HSE06": 3.01, "DD-PBE0": 3.02, "HISS": 3.39, "HSE06, relaxed": 3.01}}, "energy_of_filling_it_from_H₂,_for_each_H,_with_electrons_at_the_conduction_edge_eV": {"from charge 0 to 0": {"r²SCAN": 0.34, "HSE06": 0.39, "DD-PBE0": 0.38, "HISS": 0.31, "HSE06, relaxed": 0.39}, "from charge +2 to 0": {"r²SCAN": 0.85, "HSE06": 0.63, "DD-PBE0": 0.32, "HISS": 0.17, "HSE06, relaxed": 0.61}}, "note_on_the_runs": "A run of rough relaxations has up to four, with the time of all and the steps of the longest.", "run_times": ["rough r²SCAN relaxations of a search, in our DFT code, 20 runs (156 to 157 atoms): 51 to 493 s each on 8 vCPUs (AMD EPYC, Intel Xeon).", "relaxations with a learned potential, and not DFT, 2 runs (157 atoms): 6 to 7 s each on one shared H100.", "r²SCAN relaxation and single point, in our DFT code, 2 runs (157 atoms): 134 to 149 s each on 8 vCPUs (AMD EPYC).", "single points in HSE06, DD-PBE0, HISS, with the search for lower states, in our DFT code, 2 runs (157 atoms): 536 to 685 s each on 16 vCPUs (AMD EPYC).", "HSE06 relaxation and single point, in our DFT code, 2 runs (157 atoms): 320 to 1,401 s each on 16 vCPUs (AMD EPYC, Intel Xeon).", "r²SCAN force constants by finite differences, in our DFT code, 3 runs (156 to 157 atoms): 203 to 392 s each on 8 vCPUs (AMD EPYC).", "rough r²SCAN relaxations of a search, in our DFT code, 3 runs (156 to 157 atoms): 70 to 1,644 s each on 4 vCPUs (AMD EPYC, Intel Xeon).", "the molecule O₂ in each method, in our DFT code (2 atoms): 65 s on one H200.", "the molecule H₂ in each method, in our DFT code (2 atoms): 80 s on one H200.", "r²SCAN relaxation and single point, in our DFT code (156 atoms): 10 s on one H200.", "single points in HSE06, DD-PBE0, HISS, with the search for lower states, in our DFT code (156 atoms): 33 s on one H200.", "HSE06 relaxation and single point, in our DFT code (156 atoms): 28 s on one H200.", "single points in r²SCAN, HSE06, DD-PBE0, HISS, with the search for lower states, in our DFT code (156 atoms): 98 s on one H200.", "single points in HSE06, with the search for lower states, in our DFT code (156 atoms): 31 s on one H200."]}